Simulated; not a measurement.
{"formula": "Cu2CdGeTe2Se2", "space_group": "Fmm2", "property": "point defect", "of": {"defect": "Sb on Ge's site"}, "method": {"name": "r²SCAN+rVV10 supercell at one k-point, searched from several starting structures in PBEsol, corrected for its size, and set against HSE06's band edges", "program": "VASP 6.6.1, with our DFT code for the band edges and the permittivity, and pydefect 0.10.1 for the correction", "known_error": "Twenty donors' levels were 0.15 eV from measured ones on average, but the seven deeper than 0.1 eV were 0.4 off and the worst 1.4; formation energies were 0.5 eV off for Schottky and Frenkel pairs, nearly all in halides, and a like calculation of neutral oxygen vacancies was 0.8 eV off; those tests had no host whose gap r²SCAN closes."}, "notes": ["Charges from +1 to −1 were calculated, in a supercell of 48 atoms whose images lie 11.0 Å apart. There, at one mean-value k-point, away from Γ, VASP relaxed eleven defect structures with PBEsol, and then, with r²SCAN+rVV10, the best at each charge that the defect held. A relaxation stops, often at its first step in the second functional, once it is predicted to gain under 4 meV more in the first or 8 meV in the second, and that gain is counted. One that runs out of steps may have up to 50 meV left. The size correction (after Kumagai and Oba) uses a static permittivity of 12.8 to 13.6 by axis, from our DFT code's perturbation theory with r²SCAN. That functional gives this crystal a direct gap of only 0.06 eV, so the permittivity is a rough one, from a coarse k-mesh that avoids the points of high symmetry.", "Only the nearest neighbours are listed, so longer bonds may be left out.", "The remaining notes are on the crystal's structure and ground state.", "r²SCAN+rVV10 puts Cu's and Ag's filled d levels too high, so such a compound's gap is typically 0.6 to 1.1 eV too narrow, and can close."], "caution": "Some of these results are doubtful; see the notes after them.", "values": {"host_band_gap_eV": 0.61, "stable_charges": [1, 0], "transition_levels": [{"charges": "+1/0", "above_valence_band_eV": 0.45, "below_conduction_band_eV": 0.16}], "formation_energy_with_fermi_level_at_valence_band_top_eV": {"+1": 0.68, "0": 1.13, "-1": 1.82}, "formation_energy_with_fermi_level_in_mid_gap_eV": 0.99, "growth_for_these_energies": {"favours_the_defect": "most", "chemical_potentials_from_elements_at_0_K_eV": {"Sb": -0.12, "Ge": 0.0}, "in_equilibrium_with": ["the phases into which the crystal would decompose, in its place", "elemental Ge", "solid GeTe from Alexandria", "solid GeSbTe₃ (structure by analogy)"]}, "unpaired_electrons": {"+1": 0, "0": 1}, "capture_of_a_carrier": {"charge_before": 0, "captures": "hole", "zero_phonon_line_eV": 0.45, "relaxation_energy_eV": 0.15, "mean_phonon_energy_meV": 15, "huang_rhys_factor": 10.3, "classical_barrier_to_nonradiative_capture_eV": 0.15, "emission_peak_if_radiative_eV": 0.3, "emission_width_at_300_K_eV": 0.21}}, "structure": {"cell": {"a": 8.407, "b": 8.452, "c": 11.439}, "sites": [["Cu", "8b", 0.25, 0.25, 0], ["Cd", "4a", 0, 0, 0.2255], ["Ge", "4a", 0, 0, 0.732], ["Te", "8c", 0, 0.2381, 0.8752], ["Se", "8d", 0.2285, 0, 0.6016]], "relaxed_in": "r²SCAN+rVV10", "starting_structure": "a calculated one from the Open Quantum Materials Database"}, "ground_state": {"method": "r²SCAN+rVV10", "program": "our DFT code", "energy_above_hull_meV_per_atom": 30, "magnetic_order": "none"}, "notes_on_the_results": {"notes": ["Aligned by the mean electrostatic potential, HSE06's valence-band top lies 0.42 eV below r²SCAN+rVV10's, and its conduction-band bottom 0.15 eV above r²SCAN+rVV10's, whose gap is 0.04 eV with the supercell's settings. Since its bands meet or nearly do, r²SCAN+rVV10's edges needn't be the same states as HSE06's, so whatever rests on them is rough. Spin–orbit coupling is left out, and may narrow that gap by up to a few tenths of an eV. Unless it is said below, a deep level stays put while those edges move, so its depth changes by that edge's shift.", "No negative state was found to be stable in the gap (though the crossing (0/−1) lies only 0.07 eV inside the conduction band).", "At a charge of +1, it has 2 Se at 2.63 Å and 2 Te at 2.78 Å, where Ge had 2 Se at 2.43 Å and 2 Te at 2.59 Å. At a charge of 0, with one unpaired electron and 63% of the atoms' spin on two Se, two Te and one Sb, it has 2 Se at 2.72 Å and 2 Te at 2.83 Å, where Ge had 2 Se at 2.43 Å and 2 Te at 2.59 Å.", "These energies put the crystal 30 meV per atom above its competing phases of other formulas, which is within the functional's error, so it is taken as level with them, which narrows the chemical potentials' range or fixes them.", "At a charge of 0 the defect can capture a hole from the valence-band top, which frees 0.45 eV. The atoms then move, by 3.7 amu^½ Å in mass-weighted distance, and give 0.15 eV to phonons, so the emission peaks at 0.30 eV. By the forces that set off that motion, the phonons' mean energy is 15 meV, and so the Huang–Rhys factor is 10. That makes the band 0.11 eV wide at half its height in the cold, and 0.21 eV at 300 K. The two states' parabolas cross 0.15 eV up, which is the classical barrier to capture without light. Any error in HSE06's gap passes into these energies. Stiff modes rule the phonons' mean energy, so the Huang–Rhys factor is a lower bound. In our tests in GaN, this method's emission peaks were 0.15 to 0.9 eV too low.", "Not every starting structure settled in the search for a distortion that traps an electron at a charge of +1, so a lower state at a charge of 0 may have been missed."]}, "run_times": {"this_property": ["Our DFT code, r²SCAN single point, 2 runs (8 atoms): 12 s (4×4×4 k-mesh) and 37 s (432 k-points) on 4 vCPUs (AMD EPYC).", "Our DFT code, r²SCAN single point with band energies (8 atoms, 245 k-points, bands at 183 k-points): 16 s on 16 vCPUs (AMD EPYC).", "Our DFT code, r²SCAN single point with band energies, 3 runs (8 atoms): from 17 s (5×5×5 k-mesh, bands at 4 k-points) to 25 s (245 k-points, bands at 4 k-points) on 4 vCPUs (AMD EPYC), summing to 64 s.", "Our DFT code, HSE06 single point with band energies, 2 runs (8 atoms, 75 k-points): 90 s (bands at 4 k-points) and 1.7 min (bands at 3 k-points) on 16 vCPUs (AMD EPYC).", "Our DFT code, HSE06 single point (8 atoms, 75 k-points): 66 s on 16 vCPUs (AMD EPYC).", "Our DFT code, r²SCAN DFPT permittivity and Born charges with their ground state (8 atoms, 45 k-points): 14 min on 4 vCPUs (AMD EPYC).", "Our DFT code, r²SCAN DFPT Γ-point phonons with their ground state (8 atoms, 45 k-points): 14 min on 16 vCPUs (AMD EPYC).", "pydefect, finite-size charge corrections, 12 runs: 2 to 3 s each on 4 vCPUs, summing to 25 s.", "Its runs, timed or not, include those on the perfect crystal, and any on an element, but not those behind its hull of competing phases."]}}